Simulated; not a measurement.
{"formula": "CsMoO2(NO3)3", "space_group": "C2", "property": "surface energy and band edges", "of": {"face": "(2 2 -1)", "terminations": ["half a plane of O, with ON (out of ON2) at 0.97 Å, O (out of CsO) at 1.47 Å, ON (out of O3N) at 1.72 Å, 2 O (out of 3 O) at 2.14 Å and MoO2 at 3.39 Å beneath it as cut", "O, with O (out of 3 O) at 0.27 Å, O at 0.54 Å, 2 O (out of O3N) at 0.62 Å, Cs (out of CsO) at 0.91 Å, MoON at 1.28 Å, N (out of ON2) at 1.48 Å, ON at 1.65 Å, CsO3N at 1.94 Å, 3 O at 2.16 Å, half a plane of O at 2.42 Å and MoO2 at 2.52 Å beneath it as cut"]}, "method": {"name": "r²SCAN on a slab", "program": "dft"}, "notes": ["The cut isn't flat, but goes round some atoms.", "The cut breaks 12.6 Cs–O (3.12 to 3.59 Å) bonds per nm², for the two new faces together.", "The slab's two sides differ, so its energy and stress are their means, and any pair of numbers is in the order of the terminations.", "The slab is bare and stoichiometric. A learned potential (PET-OMat) chose its cut.", "The remaining notes are on the crystal's structure and ground state.", "In a wide-gap oxide of Ti, V, Nb, Ta, Mo or W, the gap in r²SCAN is typically 0 to 15% below the measured edge of absorption, by our tests."], "caution": "Some of these results are doubtful; see the notes after them.", "values": {"mean_surface_energy_J_per_m2": null, "ionisation_energy_eV": null, "electron_affinity_eV": null}, "structure": {"cell": {"a": 13.052, "b": 8.397, "c": 10.012, "beta": 114.56}, "sites": [["Cs", "2a", 0, 0, 0], ["Cs", "2b", 0, 0.3918, 0.5], ["Mo", "4c", 0.1951, 0.8877, 0.7113], ["N", "4c", 0.1243, 0.5866, 0.2161], ["N", "4c", 0.1535, 0.0261, 0.4169], ["N", "4c", 0.1765, 0.3521, 0.958], ["O", "4c", 0.0386, 0.6616, 0.1844], ["O", "4c", 0.0938, 0.2954, 0.8605], ["O", "4c", 0.0919, 0.9415, 0.7615], ["O", "4c", 0.115, 0.1327, 0.3281], ["O", "4c", 0.1363, 0.0444, 0.5402], ["O", "4c", 0.1458, 0.4621, 0.2998], ["O", "4c", 0.1543, 0.7141, 0.6192], ["O", "4c", 0.1939, 0.2998, 0.0955], ["O", "4c", 0.1997, 0.6189, 0.1718], ["O", "4c", 0.2029, 0.9084, 0.4047], ["O", "4c", 0.2422, 0.4457, 0.9457]], "relaxed_in": "r²SCAN", "starting_structure": "a calculated one from the Materials Project", "slab": {"atoms": 192, "thickness_A": 21.0, "surface_cell": {"a": 7.76, "b": 18.78, "gamma": 101.6}}}, "ground_state": {"method": "r²SCAN", "program": "dft", "energy_above_hull_meV_per_atom": 0, "magnetic_order": "none"}, "notes_on_the_results": {"notes": ["As cut, the slab has an electric field inside, from a polar cut or from charge that passes between its sides, and it wasn't relaxed. Another termination of this face needn't have one. Such a field tilts a slab's levels, and makes its energy depend on its thickness. So its figures are unreliable, and none is given as a value."], "on_the_method": {"known_error": "None applies, since it gives no value."}}, "run_times": {"this_property": ["The learned potential PET-OMat, first guess at the structure, which DFT may not use (32 atoms): 32 s on 4 vCPUs (AMD EPYC).", "The learned potential PET-OMat, screening and relaxations of candidate slabs, 6 runs (at most 128 atoms): from 3.7 min (1 face) to 16 min (13 faces) on 16 vCPUs, summing to 49 min.", "r²SCAN single point, 16 runs: from 12 s (32 atoms, 36 k-points) to 10 min (192 atoms, 21 k-points, cell with vacuum) on 16 vCPUs (AMD EPYC), summing to 34 min.", "r²SCAN single point, 3 runs (32 atoms): from 21 s (24 k-points) to 29 s (30 k-points) on 4 vCPUs (AMD EPYC), summing to 76 s.", "r²SCAN relaxation in a fixed cell, 2 runs (4 k-points, cell with vacuum): 95 s (96 atoms, 10 steps) and 2.6 min (160 atoms, 9 steps) on 16 vCPUs (AMD EPYC).", "r²SCAN single point with band energies (160 atoms, 6 k-points, bands at 14 k-points, cell with vacuum): 3.2 min on 16 vCPUs (AMD EPYC).", "r²SCAN single point with band energies, 2 runs (32 atoms, bands at 1 k-point): 16 s (12 k-points) and 20 s (18 k-points) on 4 vCPUs (AMD EPYC).", "HSE06 single point with band energies (32 atoms, 12 k-points, bands at 2 k-points): 27 s on 16 vCPUs (AMD EPYC).", "HSE06 single point (96 atoms, 2 k-points, cell with vacuum): 89 s on 16 vCPUs (AMD EPYC).", "Together these used 25 vCPU-hours.", "These runs were for 7 cuts of its faces together."]}}